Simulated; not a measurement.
{"formula": "Ba3V2O8", "space_group": "R-3m", "property": "the optical frequencies, with the atoms that move in each", "method": {"name": "lattice dynamics at Γ, starting from the crystal as relaxed in PBE", "program": "our DFT code", "run_in": "PBE", "as_run": ["Our DFT code calculated the vibrations at Γ by perturbation theory in PBE, for the relaxed crystal."], "in_general": "The harmonic frequencies at the zone centre of the primitive cell are calculated in the ground state's own method and magnetic order, for a metal or an insulator. They leave out the longitudinal shift, anharmonicity and the rest of the zone, so they can't show that a crystal is stable. Against 15 or more crystals' measurements, r²SCAN's and HSE06's highest frequency was typically 2 or 3% off, more if soft. Our DFT code gives the force constants, or VASP the forces on displaced atoms, from which our own scripts take them. The scripts impose the crystal's symmetry and the acoustic sum rule, and find the modes."}, "notes": ["Our DFT code calculated the vibrations at Γ by perturbation theory in PBE, for the relaxed crystal."], "structure": {"cell": {"a": 5.855, "c": 21.412}, "sites": [["Ba", "3a", 0, 0, 0], ["Ba", "6c", 0, 0, 0.2054], ["V", "6c", 0, 0, 0.4071], ["O", "6c", 0, 0, 0.3273], ["O", "18h", 0.1607, 0.8393, 0.566]], "relaxed_in": "PBE", "starting_structure": "a measured one from the Crystallography Open Database"}, "values": {"lowest_optical_vibration_at_Γ_in_cm⁻¹": 32, "highest_vibration_at_Γ_without_the_longitudinal_shift_in_cm⁻¹": 841}, "notes_on_the_results": {"notes": ["Optical vibrations at Γ in cm⁻¹, each with the element that has the largest share of its kinetic energy: 32 (×2, 68% Ba), 64 (100% O), 86 (×2, 50% Ba), 92 (×2, 99% Ba), 95 (100% O), 101 (95% Ba), 117 (×2, 58% O), 126 (99% Ba), 146 (37% Ba), 154 (×2, 79% O), 156 (×2, 99% O), 171 (51% V), 312 (×2, 99% O), 333 (×2, 92% O), 342 (×2, 80% O), 361 (78% O), 367 (×2, 79% O), 402 (90% O), 760 (×2, 63% O), 765 (×2, 63% O), 790 (76% O), 814 (67% O), 828 (97% O), 841 (92% O). In a polar crystal these are the transverse frequencies.", "Each element's frequency in cm⁻¹, if one of its atoms moved in every primitive cell, all in step, with the other atoms held, as a root mean square over sites and directions: Ba 91, V 500 and O 451. The root mean square of all the frequencies at Γ, with the three acoustic ones as zero, is 407 cm⁻¹."]}, "run_times": {"this_calculation": ["Our DFT code, PBE DFPT Γ-point phonons with their ground state (13 atoms, 50 k-points): 74 s on 16 vCPUs (Intel Xeon)."]}}